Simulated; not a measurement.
{"formula": "Ti3TaMo", "space_group": "C2/m", "property": "magnetic ground state among collinear orders", "method": {"name": "r²SCAN", "program": "dft", "known_error": "On metals with no moment on V to Ni or in an f shell in our tests, it told rightly whether a magnet has a net moment or is an antiferromagnet in 4 of 7, gave moments to 7 of 18 that have no magnetic order, and made weak magnets' moments several times too large. Its competing phases and elements may have used any of our builds. Put on one zero, their energies agreed within 0.13 meV per atom in nine of ten, but about one magnetic run in fifty ended in another state."}, "notes": ["The moments are spins alone, and a site's is that within a sphere whose radius is about 0.4 of its atom's shortest bond.", "A label such as Ti2 counts that element's sites, in the structure's order.", "The values with spin–orbit coupling rest on a further run, with no atom moved and the spins started along c. All the others leave it out."], "caution": "Some of these results are doubtful; see the notes after them.", "structure": {"cell": {"a": 16.279, "b": 3.196, "c": 6.628, "beta": 101.37}, "sites": [["Ti", "4i", 0.0019, 0, 0.2199], ["Ti", "4i", 0.1919, 0, 0.8643], ["Ti", "4i", 0.4076, 0, 0.4545], ["Ta", "4i", 0.199, 0, 0.3441], ["Mo", "4i", 0.3959, 0, 0.9368]], "relaxed_in": "r²SCAN", "starting_structure": "a calculated one from the Alexandria database"}, "values": {"magnetic_order": "antiferromagnetic", "kind_of_order_is_decided_in_this_method": true, "net_moment_μB_per_formula_unit": 0.0, "site_moments_μB": {"Ti2": [0.04, -0.04], "Ti3": [0.49, -0.49], "Mo": [0.04, -0.04]}, "with_spin_orbit": {"sizes_of_spin_moments_μB": {"Ti": {"from": 0.0, "to": 0.47}}}, "without_it_on_the_same_k_points": {"sizes_of_spin_moments_μB": {"Ti": {"from": 0.0, "to": 0.48}}}, "list_of_orders": [{"order": "the ground state's order (spins opposed in all of the Ti3–Ti3 pairs at 2.93 Å and all at 3.19 Å)", "energy_meV_per_magnetic_atom": -4.0}, {"order": "spins opposed in none of the Ti3–Ti3 pairs at 2.93 Å and all at 3.19 Å (0.3 μB on Ti)", "energy_meV_per_magnetic_atom": -1.0}, {"order": "no moments", "energy_meV_per_magnetic_atom": 0}]}, "ground_state": {"method": "r²SCAN", "program": "dft", "energy_above_hull_meV_per_atom": 55}, "notes_on_the_results": {"notes": ["By their coarse meshes of k-points, the list's energies can be several meV off.", "Spins are opposed in all of the Ti3–Ti3 pairs at 2.95 Å and in all at 3.20 Å. Only some starts reach its moments, and DFT often gives such a metal moments that the real one lacks, so this one's may not be real.", "This is the lowest state found from 11 collinear starts. The list's distances and energies, per magnetic atom, are from rougher runs with fewer k-points, on the structure relaxed from parallel spins. With the two compared states relaxed and with the full k-points, this state lies 4.9 meV per magnetic atom below the state without moments. The atoms that count as magnetic here are 1/3 of the Ti."]}}